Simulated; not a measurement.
{"formula": "FrVTeO6", "space_group": "Imma", "property": "spin–orbit splittings at the band edges", "method": {"name": "r²SCAN with spin–orbit coupling", "program": "dft", "known_error": "In our tests on 11 semiconductors with no atom heavier than tellurium, r²SCAN's split-off energies were typically 5% under the measured ones (in Carrier and Wei, arXiv:cond-mat/0403409), while its gaps are usually too narrow, and its spin splittings have had only one test against measurement (Sakano et al., arXiv:1205.3005)."}, "notes": ["The bands, and so the gap, were made self-consistent with spin–orbit coupling, with no atom moved.", "The crystal has an inversion, which with time reversal keeps every level twofold, so no band's spins are split.", "Coordinates of k are in the reciprocal axes of the conventional cell.", "The remaining notes are on the crystal's structure and ground state.", "Nearly all the compounds of Fr from which the hull is built are copies of like elements' compounds, so a missing competing phase is likelier than usual.", "The gap in r²SCAN is typically 20 to 30% too narrow, by our tests."], "structure": {"cell": {"a": 7.034, "b": 7.194, "c": 10.063}, "sites": [["Fr", "4e", 0, 0.25, 0.6156], ["V", "4c", 0.25, 0.25, 0.25], ["Te", "4a", 0, 0, 0], ["O", "4e", 0, 0.25, 0.2992], ["O", "4e", 0, 0.25, 0.924], ["O", "16j", 0.1953, 0.064, 0.1234]], "relaxed_in": "r²SCAN", "starting_structure": "a guess, made by putting other elements into another crystal's structure, with its cell estimated from like compounds, by learned potentials and a fit to DFT's volumes"}, "values": {"r²SCAN_gap_without_the_coupling_eV": 1.94, "r²SCAN_gap_with_the_coupling_eV": 1.94, "valence_top_at": "near k = (0.56, 0, 0)", "conduction_bottom_at": "zone-boundary point k = (0, 0, 1)", "valence_spin_splitting_meV": 0, "valence_spin_splitting_coefficient_α_eV_Å": 0, "conduction_spin_splitting_meV": 0, "conduction_spin_splitting_coefficient_α_eV_Å": 0}, "ground_state": {"method": "r²SCAN", "program": "dft", "energy_above_hull_meV_per_atom": 0, "magnetic_order": "none"}, "notes_on_the_results": {"notes": ["Without the coupling, neither edge is a threefold level that lies clear of the other bands, so no split-off energy is given."]}, "run_times": {"this_property": ["r²SCAN+SOC single point with band energies (18 atoms, 48 k-points, with a search for the band edges over many further k-points): 6.0 min on 16 vCPUs (Intel Xeon)."]}}